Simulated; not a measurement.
{"formula": "Sr2PtAg", "space_group": "Amm2", "property": "optical response and colour of a metal", "method": {"name": "r²SCAN", "program": "dft", "known_error": "In our tests on 21 metals, its reflectance near 633 nm missed the measured one by 4 percentage points in the median, but by 19 to 28 in copper, TiN and AuAl₂, and in an earlier test by 38 in VN."}, "notes": ["The spectrum is that of independent particles, without local fields or spin–orbit coupling. The free electrons' damping isn't calculated, but taken as 0.1 eV. The transitions between bands are smeared by 0.1 eV, and their lifetimes, which would smooth peaks and dips, are left out.", "A reflectance is a flat surface's at normal incidence, and the colour is that of its mirror reflection in daylight. They and ε are means over polarisations. The film is free-standing and has that mean ε, and the sunlight is AM1.5G. The sphere is far smaller than the wavelength, and a value for a range is a mean over photon energy.", "r²SCAN puts the filled d bands of Ag too high, so any transitions from them begin too low, in a true metal by some tenths of an eV.", "The lowest plasmon is taken as the first energy at which ε₁ rises through zero with an ε₂ under 2, or under 5 if that zero is sharp. The strongest peak of energy loss can lie far higher."], "caution": "The crystal's structure or ground state is in some doubt; see the notes after the results.", "values": {"unscreened_plasma_energy_of_free_electrons_eV": 3.98, "least_unscreened_plasma_energy_over_polarisations_eV": 3.17, "polarisation_of_plasmon_and_onset": "along a", "lowest_plasmon_eV": 1.08, "interband_onset_eV": null, "width_of_clear_window_above_plasmon_eV": 0.0, "reflectance_percent": {"450 nm": 43, "550 nm": 41, "633 nm": 53, "650 nm": 53}, "permittivity_at_633_nm": {"ε1": -3.6, "ε2": 14}, "interband_ε2": {"0.5 eV": 12, "0.75 eV": 12, "1 eV": 7.3, "1.25 eV": 9.1, "1.5 eV": 18, "2 eV": 12, "3 eV": 7.3, "5 eV": 3.0}, "plasmonic_quality_−ε1/ε2_at_633_nm": 0.27, "colour_CIELAB": {"L*": 72, "a*": 8, "b*": 1, "C*": 8}, "sunlight_absorbed_by_an_opaque_piece_percent": 51, "daylight_through_a_10_nm_film_percent": 40, "width_of_hyperbolic_range_eV": 0.0, "absorption_of_a_small_sphere_in_water_um2_per_um3": {"400 to 700 nm": 23, "700 to 1350 nm": 9.3}, "mean_interband_ε2_from_800_to_2500_nm": 11}, "structure": {"cell": {"a": 4.619, "b": 4.314, "c": 11.446}, "sites": [["Sr", "2a", 0, 0, 0], ["Sr", "2b", 0.5, 0, 0.2789], ["Pt", "2a", 0, 0, 0.7137], ["Ag", "2b", 0.5, 0, 0.5714]], "relaxed_in": "r²SCAN", "starting_structure": "a calculated one from the Alexandria database"}, "ground_state": {"method": "r²SCAN", "program": "dft", "energy_above_hull_meV_per_atom": 18, "magnetic_order": "none"}, "notes_on_the_results": {"notes": ["The free electrons' plasma energy is 3.98 eV (4.7 along a, 3.9 along b and 3.2 along c). The plasmon is given for light polarised along a, where the crystal conducts best. With the transitions between bands, the lowest plasmon lies at 1.08 eV, where that polarisation's ε₁ rises through zero and ε₂, with the free electrons' part, is 4.5. With such a loss a zero counts only if its width is under a fifth of its energy, and this one's width is 0.13 eV, which depends on the assumed damping. By axis, the lowest plasmons are: 1.08 eV along a, none under 8 eV (a zero at 1.29 eV is too damped) along b and 7.43 eV (a zero at 1.01 eV is too damped) along c.", "Up to 8 eV, the mean ε₂ of the transitions between bands has a local peak of 18 at 1.6 eV. For light polarised along a, the ε₂ of the transitions between bands is already over 1 at 0.3 eV, the lowest energy that is looked at, so no onset is given. It is over 1 at the plasmon, so no clear window, in which it would stay under 1, opens there.", "At 633 nm, by axis, ε is −7.9 + 15i along a, 0.32 + 11i along b and −3.3 + 15i along c. Depending on the polarisation, it reflects 62% along a, 44% along b and 54% along c, a contrast of 18 points.", "Between 0.5 and 5 eV, a small sphere of it in water absorbs with its most prominent peak at 4.96 eV, where its cross-section for each volume is 116 μm² per μm³ and ε is −2.2 + 3.5i for the polarisation that absorbs most. The sphere's plasmon needs ε₁ near −3.5 and a small ε₂.", "From 2.03 eV to 3.76 eV, ε₁ is negative for one polarisation and positive for another, and that is the widest of several such stretches. But to count as hyperbolic it has to be larger in size than ε₂ in both, and no such range is 0.05 eV wide. Within that stretch it comes nearest at 3.48 eV, where ε is −3.5 + 5.8i along a, 1.5 + 6.7i along b and 0.70 + 7.7i along c.", "The remaining notes are on the crystal's structure and ground state.", "The crystal lies 18 meV per atom above another structure of this formula, one from OQMD in space group P2_1/m."]}, "run_times": {"this_property": ["r²SCAN single point with independent-particle optics (4 atoms, 560 k-points, 140-point k-mesh for the optics, 77 bands, k·p interpolation between the k-points): 44 s on 4 vCPUs (AMD EPYC)."]}}